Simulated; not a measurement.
{"film": "amorphous In–Ga oxide (In:Ga = 1:5)", "defect": "an oxygen vacancy", "method": "Plane-wave PAW DFT in VASP 6.6.1, with the potentials In_d, Ga_d_GW, Zn, O and H, at 450 eV, in a periodic amorphous cell of about 72 metal atoms, made self-consistent at the one k-point (¼, ¼, ¼). Each run begins with a rough one in PBEsol, which in a charged cell gives a BRMIX warning, as it starts from neutral atoms. Every run is a single point at a structure that r²SCAN relaxed in our DFT code, in a cell that a learned potential had quenched. A defect's structure is a minimum from a search about one site. It needn't be the lowest there, nor its charge the stable one. The cell has one defect for about 100 O, and a uniform background cancels any charge. Its O are matched to the perfect film's by the least movement, which also names any vacant site, and a distance from the defect is from the nearest of that site and its H. The O K edge is the absorption of X-rays by one O's 1s electron, in the dipole approximation, as the mean of three polarisations. The cell is made self-consistent, without spin, with a whole 1s electron or half of one taken from that O and from the cell, in the meta-GGA r²SCAN or LAK. With that density held, the empty levels are found at four special k-points. A line's energy is its level, plus the cost in total energy of the whole hole in the same functional, plus one constant for each method, which puts crystalline ZnO's highest peak at 537.6 eV, the median of seven published spectra, which span 1.1 eV. Lines are Gaussians, 1 eV wide at half height, and there are no vibrations or excitations of a second electron. Everything is for 528 to 548 eV. The edge is where the cross-section first reaches 0.25 Mb, the mean energy is weighted by it, and a peak is a maximum that stands out by 3% of the highest. An initial-state shift is the depth of r²SCAN's 1s level with no hole, less the mean in the perfect cell. For that, the levels of the half of the atoms that lie furthest from the defect are aligned with the perfect cell's. The O is the hydroxyl's, or at a vacancy the one within 4 Å whose level the vacancy changes most, up or down. It's compared with the O at the same site of the perfect film. A film's spectrum would be the mean over all its O. In, Ga and Zn count as bonded to O within 2.65, 2.35 and 2.5 Å, and to H within 2.45, 2.2 and 2.25, and H to O within 1.3.", "film's_making": "The film is modelled by 8 cubic, periodic and stoichiometric cells of 180 atoms, with no surface and no hydrogen of their own. A learned potential cooled each from a melt, at 10 K/ps from 1,900 to 700 K, at no pressure. r²SCAN relaxed the cells to zero pressure, though a cube keeps a shear stress of about 1 GPa, and aged them: it put a vacancy (neutral, and +2) or a proton at each O, or a hydride beside each metal atom, relaxed, undid that and relaxed again, and kept any form that was over 0.04 eV lower with no O–O or metal–metal bond. A wider search can still find lower ones. A sputtered or ALD film isn't made so, and its structure may differ.", "known_errors": "At three sites in r²SCAN with a whole hole, a 3×3×3 mesh in place of the four k-points changed the cross-section by 1% on average, and moved the edge and peaks by at most 0.1 eV, though a faint peak can come or go. No larger cell was tried, and no second code has repeated a spectrum.", "lab_check": "Six measured peaks of crystalline β-Ga₂O₃, In₂O₃ and Mg(OH)₂ were compared with our nearest ones. On the scale that we had fixed beforehand, from the highest peaks of ZnO and MgO, r²SCAN's with a whole hole were 1.0 eV off on average, or 30% of the peaks' spacing, which misses our bar of 15%. That matched different peaks of MgO, so after seeing the spectra we set the scale here on ZnO alone. On it the miss is 0.5 eV (15%) with a whole hole in either functional, which is no fresh test. Half a hole does as well on the oxides, but gives no separate first peak in the hydroxide. The heights weren't checked, and we found no measured spectrum of a film like these or of a defect.", "series": "O K edges: oxygen vacancies in amorphous In–Ga oxide (In:Ga = 1:5)", "cell": {"name": "cell 2, site 84", "atoms_with_no_defect": "In12 Ga60 O108", "side_Å": 12.98, "film's_density_g/cm³": 5.5}, "charge": "0", "metals_about_the_vacant_site_in_the_perfect_film": "In2Ga2", "atoms_within_4_Å_of_the_defect_or_described_below,_by_their_numbers_in_this_cell,_xyz_in_Å": "the vacant site: 0.00 0.00 0.00; In 1: 1.18 1.53 -0.51; In 6: -0.86 1.00 1.54; Ga 24: 1.55 -0.94 1.00; O 83: 0.36 -2.33 0.69; Ga 22: -1.10 -2.21 -0.56; O 177: 2.01 -1.36 -1.30; O 73: 0.86 -0.18 2.63; O 134: 2.58 0.65 0.85; O 172: -2.33 1.68 0.13; O 155: -2.60 -1.30 -0.19; O 121: 0.60 0.73 -2.80; Ga 58: 0.89 -1.11 -2.74; O 157: -0.67 -2.02 -2.34; O 105: 1.11 2.76 1.36; In 0: -1.38 2.08 -2.23; O 152: 0.21 3.11 -1.56; O 148: -2.65 0.49 -2.38; O 80: -2.36 0.14 2.82; O 111: 2.96 1.72 -1.69; O 153: 3.20 -1.87 0.95; Ga 16: 2.34 1.74 2.58; In 10: -3.91 0.39 -0.67", "O": "atom 105", "is": "the most changed O within 4 Å", "neighbours_(and_how_many_O_each_metal_has)": "Ga at 1.83 Å (4 O), Ga at 2.01 Å (5 O), In at 2.24 Å (5 O)", "from_the_defect_Å": 3.27, "in_the_perfect_film": "Ga at 1.88 Å (4 O), Ga at 2.08 Å (6 O), In at 2.25 Å (6 O), In at 2.40 Å (6 O)", "moved_from_there_Å": 0.25, "initial-state_shift_in_r²SCAN_eV": -0.28, "of_which_the_change_from_the_perfect_film_eV": -0.46, "absorption_in_the_perfect_film": {"cross-section_in_Mb_at_every_0.5_eV_from_528_eV": {"r²SCAN, whole hole": "0.00 0.00 0.00 0.00 0.00 0.00 0.01 0.04 0.16 0.48 0.95 1.25 1.33 1.20 0.86 0.61 0.61 0.63 0.54 0.54 0.65 0.68 0.61 0.59 0.63 0.64 0.66 0.61 0.49 0.42 0.39 0.37 0.35 0.31 0.30 0.30 0.30 0.31 0.33 0.32 0.33", "r²SCAN, half a hole": "0.00 0.00 0.00 0.00 0.00 0.00 0.02 0.07 0.17 0.38 0.73 1.10 1.35 1.39 1.10 0.83 0.79 0.73 0.69 0.75 0.82 0.76 0.70 0.74 0.76 0.79 0.83 0.75 0.63 0.57 0.51 0.48 0.42 0.37 0.37 0.35 0.35 0.37 0.37 0.36 0.37", "LAK, whole hole": "0.00 0.00 0.00 0.00 0.00 0.00 0.02 0.06 0.19 0.51 0.93 1.21 1.29 1.18 0.86 0.61 0.58 0.57 0.50 0.52 0.62 0.64 0.57 0.57 0.62 0.64 0.63 0.57 0.47 0.41 0.38 0.36 0.34 0.31 0.30 0.31 0.30 0.30 0.32 0.32 0.33"}, "peaks_in_eV_(and_Mb)": {"r²SCAN, whole hole": "533.9 (1.33), 536.3 (0.64), 538.3 (0.68), 541.0 (0.66)", "r²SCAN, half a hole": "534.3 (1.41), 538.0 (0.82), 540.9 (0.83)", "LAK, whole hole": "534.0 (1.29), 538.3 (0.65), 540.4 (0.64)"}, "edge_eV": {"r²SCAN, whole hole": 532.19, "r²SCAN, half a hole": 532.22, "LAK, whole hole": 532.12}, "mean_energy_eV": {"r²SCAN, whole hole": 538.37, "r²SCAN, half a hole": 538.66, "LAK, whole hole": 538.36}}, "absorption_with_the_defect": {"cross-section_in_Mb_at_every_0.5_eV_from_528_eV": {"r²SCAN, whole hole": "0.00 0.00 0.00 0.00 0.00 0.01 0.05 0.17 0.36 0.56 0.73 0.91 1.17 1.18 0.90 0.81 0.75 0.62 0.57 0.57 0.55 0.49 0.44 0.49 0.61 0.68 0.59 0.49 0.46 0.43 0.39 0.36 0.34 0.35 0.38 0.38 0.39 0.38 0.37 0.38 0.39", "r²SCAN, half a hole": "0.00 0.00 0.00 0.00 0.01 0.04 0.10 0.19 0.32 0.45 0.56 0.75 1.15 1.36 1.18 1.03 0.93 0.81 0.76 0.73 0.66 0.57 0.55 0.63 0.76 0.77 0.67 0.63 0.62 0.54 0.47 0.43 0.42 0.45 0.45 0.45 0.44 0.42 0.42 0.42 0.42", "LAK, whole hole": "0.00 0.00 0.00 0.00 0.00 0.01 0.07 0.20 0.39 0.56 0.72 0.91 1.17 1.15 0.87 0.78 0.70 0.57 0.53 0.55 0.54 0.46 0.42 0.48 0.59 0.65 0.56 0.46 0.44 0.42 0.38 0.35 0.33 0.35 0.38 0.39 0.38 0.37 0.37 0.38 0.39"}, "peaks_in_eV_(and_Mb)": {"r²SCAN, whole hole": "534.2 (1.24), 540.5 (0.68)", "r²SCAN, half a hole": "534.4 (1.37), 540.3 (0.79)", "LAK, whole hole": "534.2 (1.23), 540.4 (0.65)"}, "edge_eV": {"r²SCAN, whole hole": 531.72, "r²SCAN, half a hole": 531.74, "LAK, whole hole": 531.65}, "mean_energy_eV": {"r²SCAN, whole hole": 538.51, "r²SCAN, half a hole": 538.72, "LAK, whole hole": 538.49}}, "change_from_the_perfect_film_eV": {"edge": {"r²SCAN, whole hole": -0.47, "r²SCAN, half a hole": -0.49, "LAK, whole hole": -0.48}, "mean energy": {"r²SCAN, whole hole": 0.14, "r²SCAN, half a hole": 0.06, "LAK, whole hole": 0.13}}, "run_times": ["r²SCAN ground state, with core levels and field gradients, in VASP, 2 runs (179 to 180 atoms): 579 to 622 s each on 16 vCPUs (Intel Xeon).", "r²SCAN single point with a core hole, and its absorption at that density, in VASP, 2 runs (179 to 180 atoms): 1,750 to 2,430 s each on 16 vCPUs (AMD EPYC, Intel Xeon).", "r²SCAN single point with half a core hole, and its absorption at that density, in VASP, 2 runs (179 to 180 atoms): 1,713 to 2,673 s each on 16 vCPUs (AMD EPYC, Intel Xeon).", "LAK single point with a core hole, and its absorption at that density, in VASP, 2 runs (179 to 180 atoms): 2,569 to 2,724 s each on 16 vCPUs (AMD EPYC).", "LAK ground state, with core levels and field gradients, in VASP, 2 runs (179 to 180 atoms): 838 to 851 s each on 16 vCPUs (AMD EPYC)."]}